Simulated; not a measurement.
{"formula": "Ba6Al4(B6O13)(B6O14)(BO3)2", "space_group": "P-1", "property": "relaxed structure and ground state", "method": {"name": "r²SCAN+D3", "program": "dft", "in_general": "The crystal is relaxed with density functional theory in a plane-wave PAW code, using r²SCAN+D3, with spin. That is r²SCAN, a meta-GGA functional, with the D3(BJ) correction for dispersion forces. DFT starts from a learned potential's guess (PET-MAD or PET-OMat) where that lies near the starting structure, and from the starting structure too where the guess goes far. A few collinear magnetic orders are tried wherever a moment survives, and the relaxation keeps the starting symmetry unless such an order lowers it. All this is at 0 K, for perfectly ordered crystals, without zero-point energy, spin–orbit coupling or a Hubbard U. D3 adds an attraction between pairs of atoms, whose strength goes by their elements and their numbers of neighbours. It is used with Becke–Johnson damping and without its three-body term. D4 has one, but its pair terms differ too, since they depend on charges and have other fitted numbers. In the binding between layers, chains or molecules, that difference outweighed the triples in about half of 38 crystals that we compared. For some elements the pairs' strength can change abruptly with the number of neighbours, which put steps of up to 75 meV per atom in the energies of their measured crystals as we scaled the cells. Such steps turned up with Cr, Mn, Fe, Co, Ni, Ge, Mo, Tc, Ru, Pd, In, Sn, W, Re, Tl and Pb, though seldom with some of them."}, "structure": {"cell": {"a": 7.002, "b": 13.858, "c": 14.71, "alpha": 86.45, "beta": 89.04, "gamma": 83.32}, "sites": [["Ba", "2i", 0.043, 0.147, 0.2429], ["Ba", "2i", 0.0507, 0.6407, 0.2419], ["Ba", "2i", 0.2099, 0.9057, 0.4535], ["Ba", "2i", 0.2168, 0.4091, 0.4529], ["Ba", "2i", 0.4263, 0.8874, 0.1748], ["Ba", "2i", 0.4384, 0.3916, 0.1712], ["Al", "2i", 0.0498, 0.5927, 0.9661], ["Al", "2i", 0.0618, 0.1775, 0.9575], ["Al", "2i", 0.2808, 0.6422, 0.627], ["Al", "2i", 0.2883, 0.141, 0.6278], ["B", "2i", -0.0019, 0.6093, 0.7707], ["B", "2i", 0.0102, 0.1143, 0.7736], ["B", "2i", 0.1541, 0.6726, 0.4452], ["B", "2i", 0.1589, 0.1711, 0.4468], ["B", "2i", 0.2309, 0.3657, 0.9333], ["B", "2i", 0.2528, 0.8632, 0.9242], ["B", "2i", 0.4146, 0.4456, 0.6476], ["B", "2i", 0.4197, 0.1172, 0.0347], ["B", "2i", 0.4243, 0.6271, 0.0346], ["B", "2i", 0.4278, 0.9444, 0.6475], ["B", "2i", 0.4265, 0.7248, 0.3391], ["B", "2i", 0.4279, 0.228, 0.3388], ["B", "2i", 0.4758, 0.3725, 0.8033], ["B", "2i", 0.4969, 0.1266, 0.1997], ["O", "2i", 0.0486, 0.3649, 0.1409], ["O", "2i", 0.0484, 0.846, 0.143], ["O", "2i", 0.068, 0.8582, 0.9464], ["O", "2i", 0.0687, 0.5949, 0.425], ["O", "2i", 0.0777, 0.0931, 0.423], ["O", "2i", 0.0792, 0.3024, 0.9638], ["O", "2i", 0.0921, 0.95, 0.2623], ["O", "2i", 0.1074, 0.4503, 0.2709], ["O", "2i", 0.1187, 0.4606, 0.9504], ["O", "2i", 0.1452, 0.6548, 0.7275], ["O", "2i", 0.1662, 0.152, 0.7319], ["O", "2i", 0.1647, 0.1983, 0.5353], ["O", "2i", 0.1712, 0.7029, 0.532], ["O", "2i", 0.2241, 0.7307, 0.3734], ["O", "2i", 0.2314, 0.2324, 0.3788], ["O", "2i", 0.2867, 0.6266, 0.9716], ["O", "2i", 0.2959, 0.1157, 0.9657], ["O", "2i", 0.2928, 0.3496, 0.8411], ["O", "2i", 0.3093, 0.8599, 0.8351], ["O", "2i", 0.3419, 0.5224, 0.5921], ["O", "2i", 0.3503, 0.021, 0.5934], ["O", "2i", 0.3721, 0.1032, 0.1245], ["O", "2i", 0.3943, 0.5994, 0.125], ["O", "2i", 0.3898, 0.8724, 0.9898], ["O", "2i", 0.3991, 0.348, 0.9945], ["O", "2i", 0.4064, 0.2111, 0.2408], ["O", "2i", 0.418, 0.7077, 0.2414], ["O", "2i", 0.4448, 0.8532, 0.6155], ["O", "2i", 0.4534, 0.3564, 0.6118], ["O", "2i", 0.4471, 0.4586, 0.7376], ["O", "2i", 0.4879, 0.9583, 0.7342], ["O", "2i", 0.4935, 0.8173, 0.3522], ["O", "2i", 0.5005, 0.6805, 0.6518]], "relaxed_in": "r²SCAN+D3", "starting_structure": "a measured one from the Crystallography Open Database", "before_relaxation": {"space_group": "P-1", "cell": {"a": 7.007, "b": 13.88, "c": 14.702, "alpha": 86.48, "beta": 88.99, "gamma": 83.46}, "sites": [["Ba", "2i", 0.0414, 0.1458, 0.2423], ["Ba", "2i", 0.0496, 0.6409, 0.242], ["Ba", "2i", 0.2122, 0.9055, 0.4539], ["Ba", "2i", 0.2159, 0.408, 0.4531], ["Ba", "2i", 0.428, 0.8879, 0.175], ["Ba", "2i", 0.4365, 0.3904, 0.172], ["Al", "2i", 0.0504, 0.5927, 0.965], ["Al", "2i", 0.0606, 0.1786, 0.9574], ["Al", "2i", 0.2824, 0.6418, 0.6267], ["Al", "2i", 0.2862, 0.1408, 0.6279], ["B", "2i", 0.0008, 0.6096, 0.7693], ["B", "2i", 0.009, 0.1146, 0.7731], ["B", "2i", 0.1579, 0.671, 0.4459], ["B", "2i", 0.1603, 0.1692, 0.4467], ["B", "2i", 0.2328, 0.3674, 0.932], ["B", "2i", 0.2532, 0.8631, 0.9257], ["B", "2i", 0.4165, 0.4451, 0.6478], ["B", "2i", 0.4184, 0.1189, 0.0344], ["B", "2i", 0.4239, 0.6253, 0.0346], ["B", "2i", 0.4251, 0.9444, 0.6487], ["B", "2i", 0.4297, 0.7249, 0.3384], ["B", "2i", 0.431, 0.2268, 0.3397], ["B", "2i", 0.4791, 0.3731, 0.8033], ["B", "2i", 0.4978, 0.1275, 0.1992], ["O", "2i", 0.0455, 0.3628, 0.1416], ["O", "2i", 0.0495, 0.8474, 0.1429], ["O", "2i", 0.0704, 0.8541, 0.9475], ["O", "2i", 0.0718, 0.5944, 0.4251], ["O", "2i", 0.0781, 0.0927, 0.4229], ["O", "2i", 0.0804, 0.3062, 0.963], ["O", "2i", 0.0959, 0.9496, 0.2626], ["O", "2i", 0.1057, 0.45, 0.2699], ["O", "2i", 0.1167, 0.4602, 0.9514], ["O", "2i", 0.1481, 0.6542, 0.7271], ["O", "2i", 0.1618, 0.1524, 0.731], ["O", "2i", 0.1637, 0.197, 0.5353], ["O", "2i", 0.1713, 0.7014, 0.5326], ["O", "2i", 0.2299, 0.7291, 0.3744], ["O", "2i", 0.2335, 0.2306, 0.3796], ["O", "2i", 0.2888, 0.6241, 0.9712], ["O", "2i", 0.2939, 0.117, 0.9666], ["O", "2i", 0.2939, 0.3541, 0.84], ["O", "2i", 0.3095, 0.8564, 0.8363], ["O", "2i", 0.3438, 0.5227, 0.5926], ["O", "2i", 0.3489, 0.0215, 0.5949], ["O", "2i", 0.373, 0.1035, 0.1245], ["O", "2i", 0.3898, 0.5997, 0.1251], ["O", "2i", 0.3916, 0.869, 0.9908], ["O", "2i", 0.3989, 0.3515, 0.9935], ["O", "2i", 0.407, 0.2103, 0.2415], ["O", "2i", 0.4196, 0.7079, 0.2417], ["O", "2i", 0.4431, 0.8547, 0.616], ["O", "2i", 0.448, 0.356, 0.6131], ["O", "2i", 0.4587, 0.4586, 0.7366], ["O", "2i", 0.4843, 0.9577, 0.7363], ["O", "2i", 0.4966, 0.8169, 0.3523], ["O", "2i", 0.4998, 0.6813, 0.6508]]}}, "values": {"volume_Å3_per_atom": 12.41, "density_g_per_cm3": 3.78, "formation_energy_eV_per_atom": -2.982, "band_gap_eV": 5.21, "least_direct_gap_eV": 5.21, "magnetic_order": "none"}, "measured": ["The calculation began from the structure of COD 1560698 (Chen et al., Journal of Solid State Chemistry, 2016, doi:10.1016/j.jssc.2016.10.014)."], "notes_on_the_results": {"notes": ["Relaxed Ba₆Al₄(B₆O₁₃)(B₆O₁₄)(BO₃)₂: space group P-1, 114 atoms in the primitive cell, 12.41 Å³ per atom, 3.78 g/cm³", "Neighbours: Ba1 and Ba2 have 9 O at 2.63 to 3.29 Å [1 more O at 3.45 to 3.52 Å]. Ba3 and Ba4 have 10 O at 2.67 to 3.40 Å [more O from 3.91 Å]. Ba5 has 9 O at 2.63 to 3.16 Å [1 more O at 3.65 Å]. Ba6 has 9 O (8 at 2.68 to 2.90 and 1 at 3.27 Å) [1 more O at 3.73 Å]. Al1 has 5 O at 1.77 to 1.96 Å. Al2, Al3 and Al4 have 4 O at 1.72 to 1.77 Å [AlO₄ tetrahedron, angles 103 to 117°]. B1, B2, B3, B4, B6, B7, B8, B9 and B10 have 3 O at 1.34 to 1.41 Å. B5, B11, B12, B13 and B14 have 4 O at 1.43 to 1.50 Å. O1, O20 and O21 have 1 B at 1.35 to 1.39 Å, 1 Al at 1.77 Å (B–O–Al 125 to 132°) and 2 Ba (1 at 2.84 to 2.93 and 1 at 3.29 to 3.40 Å). O2, O10, O11 and O12 have 1 B at 1.38 to 1.41 Å, 1 Al at 1.72 to 1.75 Å (B–O–Al 130 to 137°) and 2 Ba at 2.82 to 3.27 Å. O3, O13, O16 and O17 have 1 B at 1.34 to 1.38 Å, 1 Al at 1.73 to 1.78 Å (B–O–Al 127 to 138°) and 1 Ba at 2.81 to 3.01 Å. O4, O5, O7 and O8 have 1 B at 1.34 to 1.35 Å and 3 Ba at 2.63 to 2.95 Å. O6 has 1 B at 1.50 Å, 2 Al at 1.76 and 1.96 Å and 1 Ba at 3.20 Å. O9 has 1 B at 1.49 Å and 2 Al at 1.87 Å. O14, O15, O22, O23, O26 and O27 have 2 B at 1.37 to 1.50 Å (120 to 129° apart) and 2 Ba at 2.63 to 3.02 Å. O18, O19, O24, O25, O28, O29, O30 and O31 have 2 B at 1.36 to 1.49 Å (117 to 125° apart) and 1 Ba at 2.70 to 2.92 Å. O32 and O33 have 1 B at 1.43 to 1.44 Å, 1 Al at 1.73 to 1.74 Å (B–O–Al 136 to 137°) and 2 Ba at 2.69 to 2.76 Å. The shortest Al–Al distance is 2.86 Å, Ba–B 3.14 Å, Ba–Al 3.53 Å and Ba–Ba 3.98 Å.", "Formation energy: −2.982 eV per atom, from bcc Ba (space group Im-3m), fcc Al (space group Fm-3m), α-rhombohedral B (space group R-3m) and O₂ molecules.", "Magnetism: no moments survive from a start with parallel spins.", "Band gap (r²SCAN+D3): 5.21 eV, direct, at Γ."]}, "run_times": {"this_calculation": ["The learned potential PET-MAD, first guess at the structure, which DFT may not use (114 atoms): 1.8 min on 4 vCPUs (AMD EPYC).", "r²SCAN+D3 single point, 2 runs (114 atoms): 92 s (8 k-points, spin-polarised) and 1.7 min (32 k-points) on 16 vCPUs (AMD EPYC).", "r²SCAN+D3 relaxation (114 atoms, 8 k-points, 8 steps): 59 s on 16 vCPUs (AMD EPYC).", "r²SCAN+D3 single point with band energies, 2 runs (114 atoms, 8 k-points): 41 s (bands at 7 k-points) and 1.8 min (bands at 42 k-points) on 16 vCPUs (AMD EPYC).", "s-dftd3, D3 dispersion energies at several volumes (114 atoms): 1 s on 4 vCPUs (AMD EPYC).", "Together these used 1.9 vCPU-hours."]}}